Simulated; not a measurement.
{"formula": "Nb2Ni3Se8", "space_group": "Pbam", "property": "band gap", "method": {"name": "HSE06, without phonons or spin–orbit coupling, but for the values that name the coupling", "program": "dft", "known_error": "In our tests on eight compounds of Cr, Fe, Co or Ni without moments, HSE06's gap was always wider than the measured one, by 0.5 to 2.3 eV, about as much as it lay above plain r²SCAN's."}, "notes": ["HSE06's band edges were sought on its k-mesh, at points where the ground state's bands lie at or near their edges, and where its own levels pointed to a narrower gap. So a place that symmetry doesn't fix is usually taken from those bands, and is only rough.", "Coordinates of k are in the reciprocal axes of the conventional cell."], "values": {"band_gap_eV": 0.64, "gap_type": "indirect", "valence_top_at": "near k = (0.37, 0.03, 0.09)", "conduction_bottom_at": "Γ", "least_direct_gap_eV": 0.85, "least_direct_gap_at": "Γ", "band_gap_with_spin_orbit_eV": 0.63}, "structure": {"cell": {"a": 10.81, "b": 14.938, "c": 3.476}, "sites": [["Ni", "2a", 0, 0, 0], ["Ni", "4g", 0.1498, 0.2706, 0], ["Nb", "4h", 0.1888, 0.8746, 0.5], ["Se", "4g", 0.0133, 0.8441, 0], ["Se", "4g", 0.2145, 1.002, 0], ["Se", "4h", 0.0753, 0.3628, 0.5], ["Se", "4h", 0.2309, 0.7076, 0.5]], "relaxed_in": "r²SCAN", "starting_structure": "a guess, made by putting other elements into another crystal's structure, and relaxing or resizing it with learned potentials"}, "ground_state": {"method": "r²SCAN", "program": "dft", "energy_above_hull_meV_per_atom": 0, "band_gap_eV": 0.4, "magnetic_order": "none"}, "notes_on_the_results": {"notes": ["At their nearest, the two edges' k-points lie 0.27 Å⁻¹ apart.", "The gap with spin–orbit coupling is HSE06's, less the 0.01 eV that the coupling takes from the gap in r²SCAN on this structure."]}, "run_times": {"this_property": ["HSE06 single point with band energies (26 atoms, 32 k-points, bands at 8 k-points): 94 s on 32 vCPUs (Intel Xeon).", "HSE06 single point (26 atoms, 32 k-points): 72 s on 32 vCPUs (Intel Xeon).", "r²SCAN+SOC single point with band energies (26 atoms, 28 k-points, with a search for the band edges over many further k-points): 78 s on 16 vCPUs (Intel Xeon).", "Together these used 1.8 vCPU-hours.", "Of these, the runs added for a study of the band edges with spin–orbit coupling (methods run: r²SCAN+SOC) used 21 vCPU-minutes.", "A calculation may also rest on runs that weren't added for it."]}}